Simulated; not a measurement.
{"material": "amorphous Ga₀.₇Al₀.₃O₀.₉₁N₀.₃₉ on InAlAs₂", "family": "amorphous insulators on silicon, germanium and other cubic channels", "design": {"channel": "InAlAs2", "host": "Ga", "guest": "Al", "share": 0.3, "nitrogen": 0.3}, "what": "one cell of amorphous Ga₀.₇Al₀.₃O₀.₉₁N₀.₃₉", "formula": "Al17Ga39N22O51", "method": "Quenched from the melt with the learned potential PET-MAD, which also gave the vibrations, and relaxed with its cell in r²SCAN (our DFT code). The gap with vibrations is from one snapshot, so its difference from the gap at rest is noisy. A gap is at Γ. It passes over one filled level for every 20 anions, and up to as many empty ones that are spread over fewer than ten atoms. The optical permittivity is from r²SCAN in VASP.", "check_against_measurements": {"summary": "This method failed its check, against internal photoemission from one group on 12 channels and photoemission from seven groups on silicon. Between channels, a change in the insulator's conduction edge over the channel's valence edge was 0.68 eV off (root mean square), where 0.5 was allowed and predicting no change gives 0.70. A change of insulator was 0.69 eV off for electrons, against 0.64, and 0.87 for holes, against 0.92. Without silica, both were about twice as far off as predicting no change. Against internal photoemission, the conduction edges of insulators other than silica lay 0.5 eV too low on silicon, on average, and 0.5 eV too high on germanium. Barriers for holes were 0.7 eV too high on average, and Al₂O₃'s and HfO₂'s on silicon 0.9 to 2.3 eV too high. Nine of the alloy channels weren't compared, SiGe among them. The channel's gap, which the barrier for electrons subtracts, is unchecked, as are the density, the permittivity and the bonds.", "properties": {}}, "caveats": ["By our own rule, a cell is partly crystallised if its cations' strongest Bragg peak is over half a perfect crystal's. Glassy ones have 0.15 to 0.4 of it, and some lie between.", "The hybrid's gaps of these glasses can miss those of real films by about 2 eV either way. Silica's is 9.9 eV against a measured 8.9 (Afanas'ev and Stesmans, 2000)."], "quench_ps": 14.1, "partly_crystallised": false, "density_g_cm3": 4.307, "optical_permittivity_zz": 3.591, "gap_ev": {"r2scan": 2.246, "hse06": 3.193, "dielectric_dependent_pbe0": 4.168, "dielectric_dependent_pbe0_with_vibrations": 4.015}, "cations": {"Al": {"anions_around": 4.118, "median_bond_angstrom": 1.797}, "Ga": {"anions_around": 4.128, "median_bond_angstrom": 1.917}}, "largest_force_left_ev_angstrom": 0.038, "structure_from_learned_potential": {"lattice_angstrom": [[11.855, 0.0, 0.0], [0.0, 11.855, 0.0], [0.0, 0.0, 11.855]], "sites_fractional": [["O", 0.914, 0.7734, 0.1659], ["O", 0.2943, 0.5633, 0.6068], ["Al", 0.8029, 0.2169, 0.3428], ["N", 0.8568, 0.3936, 0.0945], ["O", 0.8199, 0.6666, 0.9714], ["Ga", 0.2603, 0.0875, 0.8313], ["O", 0.1765, 0.6893, 0.2654], ["O", 0.0142, 0.5779, 0.0093], ["O", 0.2133, 0.2659, 0.3453], ["Al", 0.7653, 0.0085, 0.7195], ["O", 0.3684, 0.8708, 0.0765], ["Ga", 0.7896, 0.4009, 0.708], ["O", 0.5479, 0.87, 0.2643], ["Al", 0.7951, 0.765, 0.5763], ["O", 0.1417, 0.8444, 0.459], ["Al", 0.0556, 0.7491, 0.5379], ["O", 0.1404, 0.4508, 0.7143], ["Ga", 0.4527, 0.8473, 0.3785], ["Ga", 0.7235, 0.1377, 0.0676], ["O", 0.44, 0.3162, 0.3926], ["Al", 0.5923, 0.5004, 0.7398], ["Al", 0.3249, 0.3579, 0.3037], ["Al", 0.2897, 0.9604, 0.1652], ["Al", 0.1484, 0.576, 0.6323], ["O", 0.7658, 0.6613, 0.4602], ["N", 0.0915, 0.1966, 0.1365], ["Ga", 0.5754, 0.3459, 0.9183], ["N", 0.981, 0.8636, 0.9224], ["N", 0.3219, 0.1278, 0.9736], ["Ga", 0.0771, 0.2899, 0.2674], ["Al", 0.2387, 0.7845, 0.3622], ["N", 0.2508, 0.0724, 0.5055], ["O", 0.9328, 0.5831, 0.3125], ["N", 0.1044, 0.7166, 0.6887], ["O", 0.5872, 0.064, 0.0419], ["N", 0.3691, 0.7203, 0.4071], ["O", 0.4554, 0.6471, 0.1772], ["O", 0.4848, 0.9538, 0.4906], ["Ga", 0.583, 0.3857, 0.3708], ["Al", 0.4599, 0.3687, 0.5544], ["Ga", 0.2569, 0.1888, 0.6224], ["Ga", 0.8641, 0.9758, 0.9457], ["O", 0.7339, 0.9466, 0.8498], ["Ga", 0.374, 0.8711, 0.9134], ["Ga", 0.7375, 0.7522, 0.0726], ["Ga", 0.309, 0.4401, 0.7154], ["Ga", 0.356, 0.4248, 0.0091], ["N", 0.2833, 0.5005, 0.3461], ["O", 0.6632, 0.3865, 0.8015], ["O", 0.9269, 0.8052, 0.5052], ["N", 0.3694, 0.1001, 0.7045], ["O", 0.6209, 0.624, 0.8174], ["N", 0.2335, 0.9236, 0.8617], ["Ga", 0.1092, 0.5592, 0.3373], ["Al", 0.8476, 0.9085, 0.1984], ["Ga", 0.4967, 0.8015, 0.1418], ["O", 0.9969, 0.043, 0.527], ["O", 0.5559, 0.2651, 0.5983], ["O", 0.1486, 0.9661, 0.1041], ["O", 0.8179, 0.2752, 0.6344], ["Ga", 0.3089, 0.5992, 0.2247], ["N", 0.8641, 0.1277, 0.9962], ["Ga", 0.9798, 0.806, 0.7647], ["N", 0.4975, 0.4773, 0.9676], ["Ga", 0.9712, 0.728, 0.0256], ["Ga", 0.9119, 0.4668, 0.9585], ["Ga", 0.5223, 0.6342, 0.9391], ["N", 0.0799, 0.4436, 0.2242], ["Ga", 0.6297, 0.9236, 0.966], ["Ga", 0.5179, 0.1583, 0.7093], ["N", 0.6298, 0.4352, 0.232], ["Al", 0.1197, 0.9931, 0.4639], ["O", 0.4915, 0.9637, 0.8839], ["O", 0.8582, 0.4976, 0.8148], ["N", 0.2604, 0.5392, 0.0712], ["O", 0.2826, 0.3813, 0.8654], ["N", 0.5218, 0.5044, 0.4748], ["N", 0.584, 0.7648, 0.0139], ["O", 0.0719, 0.9303, 0.6966], ["Ga", 0.8312, 0.704, 0.3213], ["O", 0.4639, 0.4505, 0.6955], ["Ga", 0.8655, 0.9655, 0.4581], ["Ga", 0.3714, 0.5766, 0.4644], ["Ga", 0.9649, 0.2419, 0.0346], ["Ga", 0.2641, 0.1174, 0.3533], ["O", 0.6996, 0.5196, 0.6377], ["N", 0.8468, 0.7401, 0.7182], ["O", 0.6529, 0.2811, 0.0303], ["O", 0.7745, 0.9219, 0.5851], ["Al", 0.4734, 0.1034, 0.9516], ["Ga", 0.7818, 0.6456, 0.8183], ["O", 0.6996, 0.2959, 0.4224], ["Al", 0.7158, 0.3471, 0.1435], ["O", 0.1233, 0.044, 0.3247], ["O", 0.7112, 0.6752, 0.2104], ["Al", 0.0596, 0.0537, 0.1917], ["O", 0.9268, 0.3022, 0.3215], ["O", 0.791, 0.1045, 0.4393], ["O", 0.9233, 0.0281, 0.2242], ["Al", 0.1264, 0.8959, 0.9713], ["Ga", 0.1294, 0.3287, 0.8207], ["O", 0.8107, 0.8672, 0.3377], ["Ga", 0.362, 0.9856, 0.5896], ["O", 0.0909, 0.6074, 0.4919], ["N", 0.1386, 0.1773, 0.7409], ["Ga", 0.6106, 0.9236, 0.577], ["O", 0.8946, 0.0629, 0.7507], ["O", 0.6306, 0.7646, 0.5833], ["Ga", 0.254, 0.1968, 0.0957], ["O", 0.521, 0.2101, 0.8586], ["Ga", 0.5917, 0.5772, 0.2056], ["Ga", 0.9177, 0.4506, 0.232], ["Ga", 0.7032, 0.2015, 0.5564], ["O", 0.3316, 0.8482, 0.643], ["Ga", 0.256, 0.6649, 0.9836], ["N", 0.0448, 0.3605, 0.9534], ["O", 0.3281, 0.332, 0.1449], ["Ga", 0.6342, 0.6085, 0.5226], ["Al", 0.02, 0.0702, 0.6812], ["O", 0.1451, 0.7565, 0.0167], ["O", 0.3769, 0.7098, 0.9], ["O", 0.7386, 0.2114, 0.2095], ["Ga", 0.2035, 0.8409, 0.7215], ["O", 0.3046, 0.9018, 0.2998], ["N", 0.6384, 0.0688, 0.6533], ["N", 0.7627, 0.9125, 0.069], ["O", 0.3184, 0.3288, 0.5974], ["O", 0.3212, 0.1005, 0.2091], ["Ga", 0.1132, 0.4694, 0.0698]]}, "structure_after_r2scan": {"lattice_angstrom": [[12.085, -0.124, -0.038], [-0.124, 11.691, -0.358], [-0.038, -0.358, 11.752]], "sites_fractional": [["O", 0.9075, 0.7785, 0.1606], ["O", 0.2943, 0.5679, 0.6096], ["Al", 0.8049, 0.2193, 0.3473], ["N", 0.8653, 0.3859, 0.0978], ["O", 0.8182, 0.6693, 0.9661], ["Ga", 0.2635, 0.0863, 0.8315], ["O", 0.1812, 0.6842, 0.2687], ["O", 0.0085, 0.5779, 0.0252], ["O", 0.2132, 0.2703, 0.3464], ["Al", 0.7668, 0.0213, 0.723], ["O", 0.3657, 0.8633, 0.0754], ["Ga", 0.7887, 0.3962, 0.7095], ["O", 0.5444, 0.8844, 0.2632], ["Al", 0.7941, 0.7689, 0.5761], ["O", 0.1355, 0.8408, 0.4581], ["Al", 0.0481, 0.7416, 0.5302], ["O", 0.1472, 0.4532, 0.7184], ["Ga", 0.4531, 0.8506, 0.3744], ["Ga", 0.7292, 0.1315, 0.067], ["O", 0.4412, 0.3127, 0.3903], ["Al", 0.5949, 0.4927, 0.7305], ["Al", 0.3295, 0.3549, 0.3031], ["Al", 0.2879, 0.9552, 0.168], ["Al", 0.1494, 0.5747, 0.6317], ["O", 0.7478, 0.6717, 0.4548], ["N", 0.0937, 0.1937, 0.1357], ["Ga", 0.5852, 0.3506, 0.9266], ["N", 0.981, 0.8613, 0.9228], ["N", 0.3259, 0.1285, 0.9749], ["Ga", 0.0759, 0.2908, 0.271], ["Al", 0.2394, 0.787, 0.3671], ["N", 0.2491, 0.0702, 0.5052], ["O", 0.9107, 0.5905, 0.313], ["N", 0.097, 0.7154, 0.6827], ["O", 0.5877, 0.0673, 0.0388], ["N", 0.3713, 0.7183, 0.3971], ["O", 0.4593, 0.6516, 0.172], ["O", 0.4858, 0.9514, 0.4984], ["Ga", 0.5844, 0.3881, 0.3691], ["Al", 0.4561, 0.3638, 0.5502], ["Ga", 0.2581, 0.1882, 0.6273], ["Ga", 0.8652, 0.9711, 0.9488], ["O", 0.7354, 0.9497, 0.8467], ["Ga", 0.3719, 0.8685, 0.9102], ["Ga", 0.7334, 0.756, 0.0674], ["Ga", 0.3101, 0.4463, 0.716], ["Ga", 0.3605, 0.4281, 0.0162], ["N", 0.2947, 0.5007, 0.347], ["O", 0.6588, 0.383, 0.7984], ["O", 0.9239, 0.8042, 0.5061], ["N", 0.3695, 0.1022, 0.7058], ["O", 0.622, 0.6187, 0.8152], ["N", 0.2349, 0.9208, 0.8586], ["Ga", 0.139, 0.5485, 0.342], ["Al", 0.8458, 0.9128, 0.1999], ["Ga", 0.5006, 0.8042, 0.1381], ["O", 0.9972, 0.0435, 0.5279], ["O", 0.5496, 0.2626, 0.596], ["O", 0.151, 0.9601, 0.1038], ["O", 0.8132, 0.2683, 0.6313], ["Ga", 0.3245, 0.6108, 0.2376], ["N", 0.8674, 0.1265, 0.9958], ["Ga", 0.978, 0.8033, 0.7617], ["N", 0.5126, 0.487, 0.9972], ["Ga", 0.9665, 0.7284, 0.0228], ["Ga", 0.9148, 0.4612, 0.9631], ["Ga", 0.5208, 0.6394, 0.9302], ["N", 0.0798, 0.4448, 0.2292], ["Ga", 0.6285, 0.9257, 0.9584], ["Ga", 0.5165, 0.1629, 0.7119], ["N", 0.6321, 0.4339, 0.2322], ["Al", 0.1161, 0.9917, 0.4613], ["O", 0.488, 0.9612, 0.8783], ["O", 0.8596, 0.492, 0.8194], ["N", 0.264, 0.5423, 0.0786], ["O", 0.2906, 0.3896, 0.8683], ["N", 0.519, 0.504, 0.4834], ["N", 0.5834, 0.773, 0.0061], ["O", 0.0681, 0.9323, 0.7011], ["Ga", 0.8084, 0.7008, 0.311], ["O", 0.4617, 0.4522, 0.7001], ["Ga", 0.8621, 0.9669, 0.4609], ["Ga", 0.3773, 0.5815, 0.4721], ["Ga", 0.9667, 0.2438, 0.0386], ["Ga", 0.2601, 0.1204, 0.3571], ["O", 0.7042, 0.5138, 0.6347], ["N", 0.8459, 0.7337, 0.714], ["O", 0.6683, 0.2807, 0.0253], ["O", 0.772, 0.9254, 0.5862], ["Al", 0.4741, 0.105, 0.9524], ["Ga", 0.7822, 0.6409, 0.813], ["O", 0.6958, 0.297, 0.4234], ["Al", 0.7247, 0.344, 0.149], ["O", 0.123, 0.0413, 0.3235], ["O", 0.6971, 0.6684, 0.19], ["Al", 0.0601, 0.051, 0.1899], ["O", 0.9293, 0.3041, 0.3267], ["O", 0.7893, 0.1054, 0.439], ["O", 0.9262, 0.0321, 0.2276], ["Al", 0.1277, 0.8903, 0.9653], ["Ga", 0.1363, 0.3325, 0.8255], ["O", 0.8044, 0.8684, 0.3356], ["Ga", 0.3589, 0.9842, 0.5869], ["O", 0.0937, 0.597, 0.4887], ["N", 0.1437, 0.1779, 0.7448], ["Ga", 0.6081, 0.9222, 0.5879], ["O", 0.8967, 0.0733, 0.7498], ["O", 0.6263, 0.7656, 0.5999], ["Ga", 0.2534, 0.1933, 0.0984], ["O", 0.5158, 0.2166, 0.8651], ["Ga", 0.5813, 0.5537, 0.1587], ["Ga", 0.9219, 0.4558, 0.2374], ["Ga", 0.6947, 0.1982, 0.5518], ["O", 0.3174, 0.8452, 0.6271], ["Ga", 0.2639, 0.6655, 0.9914], ["N", 0.0497, 0.3614, 0.9566], ["O", 0.3329, 0.3324, 0.1458], ["Ga", 0.6314, 0.6107, 0.529], ["Al", 0.0212, 0.072, 0.6845], ["O", 0.1453, 0.7483, 0.9964], ["O", 0.3768, 0.702, 0.8945], ["O", 0.7424, 0.2095, 0.2117], ["Ga", 0.197, 0.8415, 0.7143], ["O", 0.3049, 0.9018, 0.3032], ["N", 0.6377, 0.0735, 0.6597], ["N", 0.7606, 0.9198, 0.0692], ["O", 0.3168, 0.3281, 0.5952], ["O", 0.3183, 0.1004, 0.2121], ["Ga", 0.1156, 0.4766, 0.0758]]}, "run_times": ["r²SCAN and HSE06 on the channel's crystal in our DFT code (8 atoms): 322 s on 16 vCPUs (Intel Xeon).", "melt, quench and vibrations of the glass with PET-MAD, 6 runs (129 atoms): 3,050 to 4,004 s each on 4 vCPUs (AMD EPYC).", "r²SCAN relaxation of the glass in our DFT code, 6 runs (129 atoms): 147 to 541 s each on 16 vCPUs (AMD EPYC, Intel Xeon).", "levels of the glass in our DFT code, once with HSE06 and twice with dielectric-dependent PBE0, 6 runs (129 atoms): 323 to 1,130 s each on 16 vCPUs (AMD EPYC, Intel Xeon).", "melt and quench of the insulator on the channel with PET-MAD, 10 runs (276 atoms): 1,274 to 2,020 s each on 16 vCPUs (AMD EPYC).", "r²SCAN relaxation of the stack in our DFT code, 10 runs (276 atoms): 225 to 588 s each on 16 vCPUs (AMD EPYC, Intel Xeon)."]}